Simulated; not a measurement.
{"formula": "K5NbO4Cl2", "space_group": "Amm2", "property": "band gap", "method": {"name": "HSE06, without phonons or spin–orbit coupling, but for the values that name the coupling", "program": "dft"}, "notes": ["Coordinates of k are in the reciprocal axes of the conventional cell."], "values": {"band_gap_eV": 5.35, "gap_type": "indirect", "valence_top_at": "zone-boundary point k = (0, 1, 0)", "conduction_bottom_at": "Γ", "least_direct_gap_eV": 5.39, "least_direct_gap_at": "Γ", "band_gap_with_spin_orbit_eV": 5.35}, "structure": {"cell": {"a": 8.321, "b": 10.19, "c": 6.548}, "sites": [["K", "2a", 0, 0, 0], ["K", "8f", 0.2916, 0.1802, 0.3867], ["Nb", "2b", 0.5, 0, 0.8998], ["O", "4c", 0.3216, 0, 0.0703], ["O", "4e", 0.5, 0.1479, 0.7312], ["Cl", "4d", 0, 0.195, 0.6548]], "relaxed_in": "r²SCAN", "starting_structure": "a calculated one from the Alexandria database"}, "ground_state": {"method": "r²SCAN", "program": "dft", "energy_above_hull_meV_per_atom": 49, "band_gap_eV": 4.58, "magnetic_order": "none"}, "notes_on_the_results": {"notes": ["Spin–orbit coupling doesn't change the gap in r²SCAN on this structure, and so is taken not to change HSE06's."], "on_the_method": {"known_error": "In our tests on 35 oxides of early transition metals to which it gave over 4 eV, HSE06's gap was always wider than the measured one, mostly an edge of absorption, by 1.0 eV on average."}}, "run_times": {"this_property": ["HSE06 single point with band energies (12 atoms, 3×3×3 k-mesh, bands at 6 k-points): 19 s on 16 vCPUs (Intel Xeon).", "r²SCAN+SOC single point with band energies (12 atoms, 45 k-points, with a search for the band edges over many further k-points): 68 s on 16 vCPUs (Intel Xeon).", "Together these used 23 vCPU-minutes.", "Of these, the runs added for a study of the band edges with spin–orbit coupling (methods run: r²SCAN+SOC) used 18 vCPU-minutes.", "A calculation may also rest on runs that weren't added for it."]}}